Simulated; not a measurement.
{"formula": "NaRhF4", "space_group": "P2_1/c", "property": "Bader charges", "method": {"name": "r²SCAN, with Bader's analysis of the density", "program": "our DFT code", "known_error": "In our tests on over 100 crystals, our DFT code's and VASP's mean charges of an element differed by 0.01 e in the median, and by about 0.3 e at most, in perchlorates, where our DFT code's match a calculation with all the electrons."}, "notes": ["Sites are numbered by element in the order of the structure's list, and are given only where an element's atoms differ by 0.05 e or more.", "A Bader charge is not an oxidation state: in a salt it's usually smaller, and in an alloy it also counts how the atoms share the space.", "Our own script averages the atoms' charges, and gives any maximum of the density on a bond between two like atoms of a non-metal or metalloid to those atoms.", "The remaining notes are on the crystal's structure and ground state.", "In our tests on compounds of Rh, Ir, Pd, Pt or Au with oxygen or a halogen, the gap in r²SCAN was typically 30 to 50% narrower than HSE06's, which may itself be too wide."], "values": {"mean_charges_e": {"Na": 0.91, "Rh": 1.69, "F": -0.65}, "charges_of_unlike_sites_e": {"F1": -0.69, "F2": -0.61}, "mean_basin_volumes_Å3": {"Na": 8.4, "Rh": 11.9, "F": 13.3}}, "structure": {"cell": {"a": 5.678, "b": 4.966, "c": 5.255, "beta": 97.45}, "sites": [["Na", "2a", 0, 0, 0], ["Rh", "2d", 0.5, 0, 0.5], ["F", "4e", 0.1833, 0.1393, 0.3772], ["F", "4e", 0.3776, 0.6728, 0.3008]], "relaxed_in": "r²SCAN", "starting_structure": "a calculated one from the Open Quantum Materials Database"}, "ground_state": {"method": "r²SCAN", "program": "our DFT code", "energy_above_hull_meV_per_atom": 12, "magnetic_order": "none"}, "notes_on_the_results": {"notes": ["The remaining notes are on the crystal's structure and ground state.", "The crystal lies 12 meV per atom above another structure of this formula, one built by analogy with a form of NaSbF₄, in space group P2_1/c too but with its atoms arranged differently."]}, "run_times": {"this_property": ["Our DFT code, r²SCAN single point with Bader charges (12 atoms, 250 k-points): 28 s on 4 vCPUs (Intel Xeon)."]}}